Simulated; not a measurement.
{"formula": "V2MoF8", "space_group": "C2/m", "property": "electric field gradients and quadrupole couplings", "method": {"name": "r²SCAN+U (U = 1 eV on V and 2.7 eV on Mo)", "program": "dft", "known_error": "In our tests on 74 crystals, none a known magnet or with a U, 83 quadrupole couplings lay typically 10% from the measured ones, but small ones can be far off, and in four salts with nearly degenerate d orbitals Fe's Mössbauer splittings were mostly 1.6 to 3 times too large."}, "notes": ["The gradients are for atoms at rest. Vzz is the tensor's principal value of largest size. A coupling is the size of eQVzz/h, for the isotope's tabulated quadrupole moment Q (Stone, IAEA, INDC(NDS)-0833, 2021). A site's number counts its element's sites in the structure's order.", "The gradients are those of the magnetic state, whose order, uneven filling of the orbitals or slight distortion can give a site a gradient or an asymmetry that the structure's symmetry forbids. Where it makes a site's atoms differ, the largest is given. An NQR line leaves out the hyperfine field of that order, which would split it.", "The remaining notes are on the crystal's structure and ground state.", "r²SCAN+U can choose the wrong magnetic order, or give one to a crystal that really has none."], "caution": "Some of these results are doubtful; see the notes after them.", "values": {"sites": {"V": {"Vzz_1e21_V_per_m2": 1.58, "asymmetry": 0.1, "Vzz_axis": "towards a neighbouring F", "isotope": "51V", "quadrupole_coupling_size_MHz": 1.99, "highest_NQR_line_MHz": 0.426}, "Mo": {"Vzz_1e21_V_per_m2": 3.6, "asymmetry": 0.35, "isotope": "95Mo", "quadrupole_coupling_size_MHz": 1.92, "highest_NQR_line_MHz": 0.562}, "F1": {"Vzz_1e21_V_per_m2": 11.2, "asymmetry": 0.02}, "F2": {"Vzz_1e21_V_per_m2": -8.1, "asymmetry": 0.67}, "F3": {"Vzz_1e21_V_per_m2": 10.6, "asymmetry": 0.22}}}, "structure": {"cell": {"a": 9.659, "b": 6.962, "c": 4.182, "beta": 90.98}, "sites": [["V", "4i", 0.38, 0, 0.7494], ["Mo", "2a", 0, 0, 0], ["F", "4i", 0.18, 0, 0.7447], ["F", "4i", 0.4068, 0, 0.2477], ["F", "8j", 0.1013, 0.2192, 0.243]], "relaxed_in": "r²SCAN+U (U = 1 eV on V and 2.7 eV on Mo)", "starting_structure": "a calculated one from the Alexandria database"}, "ground_state": {"method": "r²SCAN+U", "program": "dft", "energy_above_hull_meV_per_atom": 70, "magnetic_order": "antiferromagnetic", "kind_of_order_is_decided_in_this_method": false}, "notes_on_the_results": {"notes": ["By Löwdin's projections, V's d orbitals hold 3.24 electrons, and dxy + dx²−y² − (dxz + dyz)/2 − dz² is +0.18, with z along the axis of Vzz. These counts move charge from anions to cations, so they compare only between sites with like neighbours, and to about 0.03 electron. A positive imbalance makes Vzz more positive, but uneven p orbitals, which aren't counted, often outweigh it.", "At Mo, F1, F2 and F3, a coarser mesh of k-points may change the gradient by up to a quarter, or by 0.04 × 10²¹ V/m² where it is small.", "The remaining notes are on the crystal's structure and ground state.", "The lowest calculated mixture of competing phases rests on the fitted energy of Mo, with which that metal's compounds are usually off by 0.1 eV for each of its atoms, and seldom by over 0.3. Alloys and other metal-rich compounds of Mo are left out in r²SCAN+U, and one of them might lower the mixture.", "The magnetic order is undecided, since the lowest states are too close to rank with confidence.", "The electrons with a U may settle in several states, and this is the lowest that a search found in this cell.", "The ground state's Fermi level lies less than 0.1 eV above a gap of about 0.9 eV, with 2 electrons between them for every 22 atoms, and about 0.1 eV below a gap of about 2.4 eV, with 2 holes between them for every 22 atoms.", "The crystal comes out as a metal with its U, which suits insulators: a U favours moments, and an order of charges or orbitals that would open a gap can be missed."]}, "run_times": {"this_property": ["r²SCAN+U single point with electric field gradients, 2 runs (22 atoms, spin-polarised): 41 s (294 k-points) and 67 s (648 k-points) on 16 vCPUs (AMD EPYC).", "r²SCAN+U single point (22 atoms, 294 k-points, spin-polarised): 48 s on 16 vCPUs (AMD EPYC).", "Together these used 42 vCPU-minutes."]}}